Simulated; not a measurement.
{"formula": "ZrRuSn", "space_group": "P-62m", "property": "relaxed structure and formation energy", "method": {"name": "r²SCAN", "program": "dft", "known_error": "On alloys and other crystals with few anions or none in our tests, it missed measured formation enthalpies by 0.05 eV per atom and volumes by 1.5% on average. Its competing phases and elements may have used any of our builds. Put on one zero, their energies agreed within 0.13 meV per atom in nine of ten, but about one magnetic run in fifty ended in another state."}, "notes": ["A learned potential took the relaxation's first steps, and DFT finished it. No distortion of lower symmetry was looked for, except any that an order of spins or orbitals brings, so the crystal may be unstable against one.", "The values with spin–orbit coupling rest on a further run, with no atom moved. All the others leave it out.", "The hull is built from a list of measured and predicted phases of these elements, in the same method. Most of those were relaxed by a learned potential and then loosely by DFT, which in a few left the potential's cell as it was.", "In our tests the cohesive energies of 22 transition metals missed by 0.4 eV per atom on average, and a compound carries its elements' errors in proportion.", "The states at the Fermi level are averaged over about 0.1 eV.", "A label such as Ru1 counts that element's sites, in the structure's order.", "The formation energy is relative to ω-Zr (lower in r²SCAN than its usual form), hcp Ru and grey Sn.", "r²SCAN puts grey tin, the reference for Sn, about 0.1 eV per atom too far below white tin, the metal (against the real difference in Mehl et al., arXiv:2010.07168). So a metal's formation energy can be about 0.1 eV too high for each Sn atom, as our fit to measured intermetallics also finds, with a wide scatter. That changes its energy above the hull only where elemental Sn is a competing phase."], "structure": {"cell": {"a": 7.639, "c": 3.337}, "sites": [["Zr", "3f", 0.3891, 0, 0], ["Ru", "1a", 0, 0, 0], ["Ru", "2d", "1/3", "2/3", 0.5], ["Sn", "3g", 0.7195, 0, 0.5]], "relaxed_in": "r²SCAN", "before_relaxation": {"source": "a calculated one from the Alexandria database", "space_group": "P-62m", "cell": {"a": 7.679, "c": 3.355}, "sites": [["Zr", "3f", 0.3892, 0, 0], ["Ru", "1a", 0, 0, 0], ["Ru", "2d", "1/3", "2/3", 0.5], ["Sn", "3g", 0.7199, 0, 0.5]]}}, "values": {"formation_energy_eV_per_atom": -0.593, "energy_above_hull_meV_per_atom": 42, "cohesive_energy_eV_per_atom": 5.68, "band_gap_eV": 0.0, "states_at_fermi_level_per_eV_per_atom": 0.36, "unenhanced_sommerfeld_coefficient_mJ_per_K2_per_mol_of_atoms": 0.84, "density_g_per_cm3": 9.19, "volume_Å3_per_atom": 18.74, "magnetic_order": "none", "list_of_orders": [{"order": "parallel spins", "energy_meV_per_magnetic_atom": 0}, {"order": "no moments", "energy_meV_per_magnetic_atom": 0.4}], "formation_energy_with_spin_orbit_eV_per_atom": -0.594, "band_gap_with_spin_orbit_eV": 0.0, "states_at_fermi_level_with_spin_orbit_per_eV_per_atom": 0.34, "dimensions_of_bonding": 3, "is_polar": false, "nearest_neighbours_Å": {"Ru–Sn": 2.72, "Zr–Ru": 2.89}, "neighbours": {"Zr": "5 Ru (4 at 2.89 and 1 at 2.97 Å), 6 Sn (2 at 3.03 and 4 at 3.14 Å) and 2 Zr at 3.34 Å", "Ru1": "6 Sn at 2.72 Å and 3 Zr at 2.97 Å", "Ru2": "3 Sn at 2.77 Å, 6 Zr at 2.89 Å and 2 Ru at 3.34 Å", "Sn": "4 Ru (2 at 2.72 and 2 at 2.77 Å), 6 Zr (2 at 3.03 and 4 at 3.14 Å) and 2 Sn at 3.34 Å"}, "lowest_mixture_of_other_formulas": [{"formula": "Ru2ZrSn", "space_group": "Fm-3m", "share_of_atoms": 0.667, "formation_energy_eV_per_atom": -0.655, "structure_is_from": "the Materials Project"}, {"formula": "Zr5Sn4", "space_group": "P6_3/mcm", "share_of_atoms": 0.25, "formation_energy_eV_per_atom": -0.65, "structure_is_from": "the Materials Project"}, {"formula": "ZrSn2", "space_group": "Fddd", "share_of_atoms": 0.083, "formation_energy_eV_per_atom": -0.434, "structure_is_from": "the Materials Project"}], "energy_above_that_mixture_meV_per_atom": 42}, "notes_on_the_results": {"notes": ["Another structure of this formula, one built by analogy with a form of ZrRuGe, in space group Ima2, lies 92 meV per atom above the crystal.", "This is the lowest state found from five collinear starts. The list's distances and energies, per magnetic atom, are from rougher runs with fewer k-points, on the structure relaxed from parallel spins. With the two compared states relaxed and with the full k-points, this state lies 1.1 meV per magnetic atom below parallel spins. The atoms that count as magnetic here are 1/3 of the Ru."]}, "run_times": {"relaxation_and_ground_state": ["The learned potential PET-MAD, first guess at the structure, which DFT may not use (9 atoms): 12 s on 4 vCPUs (AMD EPYC).", "r²SCAN single point, 9 runs (9 atoms): from 12 s (275 k-points, light settings) to 57 s (735 k-points, spin-polarised) on 4 vCPUs (AMD EPYC), summing to 3.8 min.", "r²SCAN single point, 3 runs (18 atoms, spin-polarised, light settings): from 17 s (150 k-points) to 57 s (216 k-points) on 16 vCPUs (AMD EPYC), summing to 1.8 min.", "r²SCAN relaxation, 2 runs (9 atoms): 13 s (735 k-points, 4 steps) and 17 s (275 k-points, spin-polarised, 5 steps) on 16 vCPUs (AMD EPYC).", "r²SCAN single point with band energies (9 atoms, 300 k-points, bands at 144 k-points): 11 s on 16 vCPUs (AMD EPYC).", "r²SCAN single point with density of states (9 atoms, 144 k-points, 1,152-point k-mesh for the density of states): 25 s on 4 vCPUs (AMD EPYC).", "r²SCAN+SOC single point with density of states (9 atoms, 144 k-points, 1,152-point k-mesh for the density of states): 19 s on 16 vCPUs (AMD EPYC).", "Together these used 62 vCPU-minutes."]}}